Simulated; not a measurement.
{"formula": "Sc3MgZr2", "space_group": "P4/mmm", "property": "electric field gradients and quadrupole couplings", "method": {"name": "r²SCAN", "program": "dft", "known_error": "In our tests on 74 crystals, 83 quadrupole couplings of various elements lay typically 10% from the measured ones, and within 25% four times in five, though small ones can be far off."}, "notes": ["The gradients are for atoms at rest. Vzz is the tensor's principal value of largest size. A coupling is the size of eQVzz/h, for the isotope's tabulated quadrupole moment Q (Stone, IAEA, INDC(NDS)-0833, 2021). A site's number counts its element's sites in the structure's order."], "caution": "Some of these results are doubtful; see the notes after them.", "values": {"sites": {"Sc1": {"Vzz_1e21_V_per_m2": 0.23, "asymmetry": 0.0, "Vzz_axis": "along c", "isotope": "45Sc", "quadrupole_coupling_size_MHz": 1.22, "highest_NQR_line_MHz": 0.261}, "Sc2": {"Vzz_1e21_V_per_m2": 0.78, "asymmetry": 0.0, "Vzz_axis": "along c", "isotope": "45Sc", "quadrupole_coupling_size_MHz": 4.14, "highest_NQR_line_MHz": 0.888}, "Mg": {"Vzz_1e21_V_per_m2": -0.48, "asymmetry": 0.0, "isotope": "25Mg", "quadrupole_coupling_size_MHz": 2.33, "highest_NQR_line_MHz": 0.7}, "Zr": {"Vzz_1e21_V_per_m2": 1.04, "asymmetry": 0.0, "isotope": "91Zr", "quadrupole_coupling_size_MHz": 4.42, "highest_NQR_line_MHz": 1.33}}}, "structure": {"cell": {"a": 3.252, "c": 13.495}, "sites": [["Sc", "1a", 0, 0, 0], ["Sc", "2g", 0, 0, 0.3309], ["Mg", "1d", 0.5, 0.5, 0.5], ["Zr", "2h", 0.5, 0.5, 0.1707]], "relaxed_in": "r²SCAN", "starting_structure": "a calculated one from the Alexandria database"}, "ground_state": {"method": "r²SCAN", "program": "dft", "energy_above_hull_meV_per_atom": 21, "magnetic_order": "none"}, "notes_on_the_results": {"notes": ["At Sc1, a coarser mesh of k-points changes the gradient by 13%.", "At Mg and Zr, a coarser mesh of k-points may change the gradient by up to a quarter, or by 0.04 × 10²¹ V/m² where it is small."]}, "run_times": {"this_property": ["r²SCAN single point with electric field gradients (6 atoms, 2,704 k-points): 12 s on 16 vCPUs (AMD EPYC).", "r²SCAN single point with electric field gradients (6 atoms, 1,350 k-points): 19 s on 4 vCPUs (AMD EPYC).", "Together these used 4.5 vCPU-minutes."]}}